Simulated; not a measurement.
{"film": "amorphous Sc₂O₃", "guest": "Cd", "method": "Plane-wave PAW DFT in our DFT code, at Γ, in fixed periodic cells with one added atom of the guest. Many starts were proposed by a learned potential, and r²SCAN found every structure here, with a cutoff of 330 eV, coarse grids and a held total spin. Energies are single points at those structures, with a free spin and the program's search for lower electronic states, in r²SCAN, r²SCAN+rVV10 and PBEsol at 570 eV, and in HSE06 and DD-PBE0 at 510 eV. (The cutoffs are smooth, and the program's warnings quote their upper ends, 10% higher.) Another method may prefer another site, spin or path than r²SCAN's. DD-PBE0 is PBE0 with 1/ε∞ of exact exchange, here 0.23. A full shell with a wide gap was tested for a magnetic state only in r²SCAN. There is no spin–orbit coupling, and no thermal or zero-point term. A cell's highest filled and lowest empty Kohn–Sham levels are given where they lie at the guest, shifted for its images, which can put them outside the gap.", "cells": "The film is modelled by 6 periodic cells, with no surface, which were chosen from 11 for a low energy and a wide gap. First the learned potential PET-MAD-S 1.6 quenched them from the melt at a median rate of about 300 K/ps, with springs to keep hot anions from pairing. r²SCAN, in an earlier build of our DFT code, then aged each by keeping whichever of over 100 local disturbances lowered it, and r²SCAN+rVV10 relaxed it to zero stress. This record uses 2 of them.", "check_against_measurements": "We found no measured energy of solution or charge level to check these against. Ten ions' bonds in silica, two silicate glasses and As₂Se₃ were a mean of 3.7% from those in X-ray absorption, and mostly too long, which missed our mark of 3%. The measured ions have compensating charges nearby, which these lack, and six are in a glass of another composition.", "known_errors": "Cells scatter by a median 0.14 eV, and in 10 trials another seed's first search moved the stablest energy by a mean of 0.15 eV (each about 6% of a typical one), and at worst by 0.65 eV. In cells four times as large, 9 energies at charge +1 moved by a mean of 0.02 eV (about 1%), 16 at +2 by 0.10 eV (2%), and 10 at higher charges by 0.25 eV (5%), and at worst by 0.53 eV. About a tenth of charged sites have a potential that is centred away from the guest, and can be further off. VASP's r²SCAN, at the same structures, differed from 21 energies of solution by a mean of 0.04 eV (1.5%). A search twice as hard found a site over 0.1 eV lower for 16 of 81 charges, and ended that much higher for 3. Real films have rarer and deeper sites, and other defects, than a few small cells do, and their density may differ.", "film_alone": {"atoms_in_a_cell": {"O": 63, "Sc": 42}, "density_g_per_cm3": 3.88, "r²SCAN_permittivity_at_Γ_as_a_median_of_three_cells": {"static": 20.17, "optical": 4.29}, "gap_at_Γ_eV": {"r²SCAN": 4.35, "r²SCAN+rVV10": 4.34, "PBEsol": 3.83, "HSE06": 5.58, "DD-PBE0": 6.14}}, "definitions": "An energy of solution is that of moving one atom from its own crystal (hcp Cd, relaxed in each semilocal method on a dense mesh), or from the vacuum, to the lowest site found in a cell. Any electrons go to or from the middle of that method's gap. A real contact sets another Fermi level, and each eV higher adds the charge × 1 eV, so a negative energy needn't mean that the metal dissolves. A charge is the whole cell's, and needn't be the guest's oxidation state. Its images are corrected by Kumagai and Oba's scheme. Charges from 0 to +2 were tried. A learned potential relaxed over 100 starts in a cell, in its voids and its bonds, and at each charge r²SCAN relaxed the lowest few and some others. In cell 1 r²SCAN also started from low sites found there for Mg, In and Ca. In cell 2 r²SCAN also started from low sites found there for Sn, Au and V. The guest replaces no atom, so a slow reaction with the film could end lower. A charge has values only if r²SCAN leaves no loose electron, hole or spin in the film in at least half of the cells, though the film's own bonds may take up or give a pair of electrons. A level under 0 or over the gap lies in a band. Two of the film's atoms count as bonded up to 0.33 Å over their covalent radii's sum, unless both are Si, Ge, B or P and they share two or more N, O or C neighbours. A bond is listed as broken or made only if their distance also changes by over 0.5 Å, and a metal's contacts with metals, Si or Ge aren't listed.", "stablest_charge_at_mid-gap": {"r²SCAN": "+2", "r²SCAN+rVV10": "+2", "PBEsol": "+2", "HSE06": "+2", "DD-PBE0": "+2"}, "its_mean_energy_of_solution_eV": {"from_its_crystal": {"r²SCAN": 0.52, "r²SCAN+rVV10": 0.33, "PBEsol": 0.56}, "from_the_free_atom": {"r²SCAN": -0.56, "r²SCAN+rVV10": -1.0, "PBEsol": -0.63, "HSE06": -0.35, "DD-PBE0": -0.33}}, "mean_charge_levels_over_the_valence_edge_eV": {"r²SCAN": {"+2/0": 2.95}, "r²SCAN+rVV10": {"+2/0": 2.92}, "PBEsol": {"+2/0": 2.56}, "HSE06": {"+2/0": 3.78}, "DD-PBE0": {"+2/0": 4.03}}, "methods_agree_on": {"the_stablest_charge": true, "the_sign_from_its_crystal": true, "the_sign_from_the_free_atom": true}, "by_charge": {"0": {"mean_from_its_crystal_eV": {"r²SCAN": 2.06, "r²SCAN+rVV10": 1.82, "PBEsol": 1.86}, "mean_from_the_free_atom_eV": {"r²SCAN": 0.99, "r²SCAN+rVV10": 0.49, "PBEsol": 0.66, "HSE06": 1.62, "DD-PBE0": 1.59}, "r²SCAN_lowest_sites": {"cell 1": {"from_its_crystal_eV": 2.13, "film's_bonds_changed": {"broken": {"Sc–O": 12}, "made": {"Sc–O": 11}}, "neighbours_Å": "O 2.21, O 2.40, O 2.43, O 2.59, Sc 2.79, Sc 3.00, Sc 3.05", "guest's_Bader_charge_e": 0.24, "cell's_moment_μB": 0, "highest_filled_level": {"over_the_film's_valence_edge_eV": 2.17, "share_on_the_guest": 0.31}, "atoms_within_3.6_Å_of_the_guest_xyz": "O 1.81 1.21 -0.42; O 1.25 -1.42 1.48; O -1.39 -0.25 1.98; O 1.25 -1.39 -1.80; O -0.99 2.51 0.34; Sc -1.88 1.43 -1.50; Sc -2.73 -1.17 0.43; Sc 1.55 -2.61 -0.15; Sc -0.70 -1.32 -2.66; Sc -0.55 -2.28 2.02; Sc 0.73 2.95 -0.79; O -0.32 -3.23 0.32; O -2.19 -2.06 -1.43; Sc 2.89 -0.13 -1.66; O 1.26 1.65 2.63; O -0.21 2.23 -2.51; O -3.41 0.48 -0.66; Sc -0.33 0.62 3.48; Sc 2.90 1.72 1.24"}, "cell 2": {"from_its_crystal_eV": 1.99, "film's_bonds_changed": {"broken": {"Sc–O": 31}, "made": {"Sc–O": 36}}, "neighbours_Å": "O 2.38, O 2.47, O 2.50", "guest's_Bader_charge_e": 0.16, "cell's_moment_μB": 0, "highest_filled_level": {"over_the_film's_valence_edge_eV": 2.43, "share_on_the_guest": 0.43}, "atoms_within_3.6_Å_of_the_guest_xyz": "O -0.73 -1.75 -1.42; O -1.36 1.52 -1.40; O -2.13 0.65 1.14; Sc 1.17 -2.62 -0.81; Sc -0.85 1.05 2.66; Sc 0.19 2.76 -1.53; O -0.05 -3.02 0.95; O 3.16 0.21 0.41; O 2.25 -1.03 -2.17; O 1.63 3.02 0.00; O -0.28 -0.78 3.36; Sc 2.66 1.82 1.31; Sc -2.42 2.49 0.21"}}}, "+1": {"mean_from_its_crystal_eV": {"r²SCAN": 1.45, "r²SCAN+rVV10": 1.23, "PBEsol": 1.43}, "mean_from_the_free_atom_eV": {"r²SCAN": 0.38, "r²SCAN+rVV10": -0.11, "PBEsol": 0.23, "HSE06": 0.86, "DD-PBE0": 0.86}, "r²SCAN_lowest_sites": {"cell 1": {"from_its_crystal_eV": 1.57, "film's_bonds_changed": {"broken": {"Sc–O": 12}, "made": {"Sc–O": 11}}, "neighbours_Å": "O 2.16, O 2.28, O 2.31, O 2.36, O 2.63, Sc 2.92", "guest's_Bader_charge_e": 0.76, "cell's_moment_μB": 1.0, "guest's_Hirshfeld_moment_μB": 0.27, "highest_filled_level": {"over_the_film's_valence_edge_eV": 2.24, "share_on_the_guest": 0.27}, "lowest_empty_level": {"over_the_film's_valence_edge_eV": 3.33, "share_on_the_guest": 0.25}, "atoms_within_3.6_Å_of_the_guest_xyz": "O 1.69 1.19 -0.61; O -1.48 -0.35 1.69; O 1.11 -1.54 1.32; O 0.93 -1.29 -1.75; O -1.10 2.38 0.15; Sc -1.99 1.37 -1.65; Sc 1.41 -2.70 -0.32; O 1.12 1.51 2.42; Sc -0.69 -2.41 1.83; Sc 0.61 2.93 -0.98; Sc -2.93 -1.28 0.31; Sc 2.72 -0.22 -1.83; Sc -0.81 -1.43 -2.89; Sc -0.46 0.50 3.31; O -2.22 -2.07 -1.53; O -0.42 -3.38 0.16; Sc 2.81 1.64 1.05; O -0.33 2.14 -2.67"}, "cell 2": {"from_its_crystal_eV": 1.33, "charge_correction_in_that_eV": 0.01, "film's_bonds_changed": {"broken": {"Sc–O": 31}, "made": {"Sc–O": 36}}, "neighbours_Å": "O 2.21, O 2.29, O 2.29", "guest's_Bader_charge_e": 0.69, "cell's_moment_μB": 1.0, "guest's_Hirshfeld_moment_μB": 0.44, "highest_filled_level": {"over_the_film's_valence_edge_eV": 2.19, "share_on_the_guest": 0.44}, "lowest_empty_level": {"over_the_film's_valence_edge_eV": 3.27, "share_on_the_guest": 0.4}, "atoms_within_3.6_Å_of_the_guest_xyz": "O -0.55 -1.68 -1.34; O -1.08 1.55 -1.29; O -1.82 0.69 1.21; Sc 1.36 -2.58 -0.76; O 0.14 -2.91 1.01; Sc -0.64 1.19 2.84; O 3.17 0.29 0.49; Sc 0.37 2.90 -1.51; O 2.38 -0.92 -2.12; O -0.07 -0.69 3.34; Sc -2.20 2.59 0.30; Sc -2.37 0.51 -2.45; O 1.79 3.08 0.04"}}}, "+2": {"mean_from_its_crystal_eV": {"r²SCAN": 0.52, "r²SCAN+rVV10": 0.33, "PBEsol": 0.56}, "mean_from_the_free_atom_eV": {"r²SCAN": -0.56, "r²SCAN+rVV10": -1.0, "PBEsol": -0.63, "HSE06": -0.35, "DD-PBE0": -0.33}, "r²SCAN_lowest_sites": {"cell 1": {"from_its_crystal_eV": 0.22, "charge_correction_in_that_eV": 0.2, "film's_bonds_changed": {"broken": {"Sc–O": 16}, "made": {"Sc–O": 14}}, "neighbours_Å": "O 2.07, O 2.12, O 2.28, O 2.40, O 2.43, O 2.44", "guest's_Bader_charge_e": 1.23, "cell's_moment_μB": 0, "highest_filled_level": {"over_the_film's_valence_edge_eV": -0.12, "share_on_the_guest": 0.11}, "atoms_within_3.6_Å_of_the_guest_xyz": "O 1.14 -1.65 0.52; O -0.90 1.85 -0.51; O -1.74 -1.10 0.98; O 1.75 0.94 -1.35; O -0.88 -0.89 -2.08; O 1.18 1.22 1.76; Sc -0.32 2.64 1.28; Sc -2.33 0.85 -1.61; Sc -0.50 -2.72 1.41; Sc 2.13 -0.64 2.16; Sc 0.89 -0.25 -3.00; Sc 0.66 2.72 -1.69; O 1.70 -1.90 -2.12; Sc -0.12 -2.89 -1.79; Sc 2.90 -1.90 -0.42"}, "cell 2": {"from_its_crystal_eV": 0.81, "charge_correction_in_that_eV": 0.34, "film's_bonds_changed": {"broken": {"Sc–O": 2}, "made": {"Sc–O": 1}}, "neighbours_Å": "O 2.15, O 2.17, O 2.22, O 2.37, O 2.67", "guest's_Bader_charge_e": 1.25, "cell's_moment_μB": 0, "atoms_within_3.6_Å_of_the_guest_xyz": "O 1.18 1.67 0.66; O -0.08 -1.36 1.69; O 0.93 0.12 -2.01; O -1.88 0.35 -1.41; O -2.41 -0.27 1.12; O -0.26 -2.65 -0.98; Sc -1.45 -2.50 0.70; Sc -0.64 1.29 -2.63; O 3.01 -0.87 0.50; Sc -2.88 1.49 0.23; Sc 1.06 -1.76 -2.55; Sc 1.91 -1.72 2.07; O -1.56 2.75 0.94; Sc 0.15 2.53 2.21; Sc 3.01 0.96 1.20; Sc -1.64 -0.44 3.00; O 2.10 0.09 2.85"}}}}, "run_times": ["the guest's starting places, by geometry alone, 2 runs: 7 to 13 s each on 4 vCPUs (AMD EPYC 9755).", "relaxations with a learned potential, and not DFT, 12 runs (106 atoms): 6 to 27 s each on one shared H100.", "relaxations at each charge, in r²SCAN at the searches' cutoff, in our DFT code, 2 runs (106 atoms): 46 to 72 s each on one H100.", "relaxations at each charge, in r²SCAN at the searches' cutoff, in our DFT code, 7 runs (106 atoms): 169 to 446 s each on 4 vCPUs (AMD EPYC 9755).", "relaxations of the film with the guest taken out, in r²SCAN at the searches' cutoff, in our DFT code, 6 runs (105 atoms): 245 to 700 s each on 4 vCPUs (AMD EPYC 9755).", "single points in r²SCAN, with the search for lower states, in our DFT code, 6 runs (105 atoms): 113 to 247 s each on 8 vCPUs (AMD EPYC 9755).", "single points in r²SCAN, then r²SCAN+rVV10, then PBEsol, with the search for lower states, in our DFT code, 8 runs (105 to 106 atoms): 90 to 623 s each on 8 vCPUs (AMD EPYC, AMD EPYC 9755).", "single points in HSE06, then DD-PBE0, with the search for lower states, in our DFT code, 2 runs (105 atoms): 17 to 23 s each on one H200.", "single points in HSE06, then DD-PBE0, with the search for lower states, in our DFT code, 6 runs (106 atoms): 19 to 52 s each on one H100.", "the free atom in r²SCAN, in our DFT code (1 atoms): 21 s on 8 vCPUs (AMD EPYC).", "the free atom in r²SCAN+rVV10, in our DFT code (1 atoms): 33 s on 8 vCPUs (AMD EPYC).", "the free atom in PBEsol, in our DFT code (1 atoms): 8 s on 8 vCPUs (AMD EPYC).", "the free atom in HSE06, in our DFT code (1 atoms): 29 s on 8 vCPUs (AMD EPYC).", "the free atom in DD-PBE0, in our DFT code (1 atoms): 43 s on 8 vCPUs (AMD EPYC 9755).", "the guest's own crystal, relaxed in r²SCAN, in our DFT code (2 atoms): 21 s on 8 vCPUs (AMD EPYC).", "the guest's own crystal, relaxed in r²SCAN+rVV10, in our DFT code (2 atoms): 26 s on 8 vCPUs (AMD EPYC).", "the guest's own crystal, relaxed in PBEsol, in our DFT code (2 atoms): 16 s on 8 vCPUs (AMD EPYC)."]}